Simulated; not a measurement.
{"formula": "HfOsIrGa", "space_group": "F-43m", "property": "spin–orbit splittings at the band edges", "method": {"name": "r²SCAN with spin–orbit coupling", "program": "dft", "known_error": "In our tests on 11 semiconductors with no atom heavier than tellurium, r²SCAN's split-off energies were typically 5% under the measured ones (in Carrier and Wei, arXiv:cond-mat/0403409), while its gaps are usually too narrow, and its spin splittings have had only one test against measurement (Sakano et al., arXiv:1205.3005)."}, "notes": ["The bands, and so the gap, were made self-consistent with spin–orbit coupling, with no atom moved.", "The remaining notes are on the crystal's structure and ground state.", "In an intermetallic compound, boride, carbide or silicide of a transition metal, the gap in r²SCAN can be too wide as well as too narrow."], "structure": {"cell": {"a": 6.277}, "sites": [["Hf", "4a", 0, 0, 0], ["Os", "4c", 0.25, 0.25, 0.25], ["Ir", "4d", 0.75, 0.75, 0.75], ["Ga", "4b", 0.5, 0.5, 0.5]], "relaxed_in": "r²SCAN", "starting_structure": "a calculated one from the Alexandria database"}, "values": {"r²SCAN_gap_without_the_coupling_eV": 0.08, "r²SCAN_gap_with_the_coupling_eV": 0.0}, "ground_state": {"method": "r²SCAN", "program": "dft", "energy_above_hull_meV_per_atom": 25, "magnetic_order": "none"}, "notes_on_the_results": {"notes": ["With the coupling any gap is under 0.05 eV in this functional, so there are no band edges to tell of.", "HSE06 with the coupling keeps a gap, of 0.29 eV.", "The remaining notes are on the crystal's structure and ground state.", "Spin–orbit coupling takes the ground state's density of states at the Fermi level from 0.00 to 0.05 per eV per atom."]}, "run_times": {"this_property": ["r²SCAN+SOC single point with band energies (4 atoms, 432 k-points, with a search for the band edges over many further k-points): 20 s on 4 vCPUs (Intel Xeon)."]}}